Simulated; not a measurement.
{"formula": "Pb2TeSe", "space_group": "R-3m", "property": "relaxed structure and formation energy", "method": {"name": "r²SCAN+rVV10", "program": "dft", "known_error": "On compounds with a large volume per atom in our tests, it missed measured formation enthalpies by 0.06 eV per atom and volumes by 1.7% on average. Its competing phases and elements may have used any of our builds. Put on one zero, their energies agreed within 0.13 meV per atom in nine of ten, but about one magnetic run in fifty ended in another state."}, "notes": ["A learned potential took the relaxation's first steps, and DFT finished it. No distortion of lower symmetry was looked for, except any that an order of spins or orbitals brings, so the crystal may be unstable against one.", "The values with spin–orbit coupling rest on a further run, with no atom moved. All the others leave it out. In our tests on four compounds of Pb, formation energies lay 0.12 eV per atom below measured enthalpies on average without the coupling, and 0.03 below with it.", "The hull is built from a list of measured and predicted phases of these elements, in the same method. Most of those were relaxed by a learned potential and then loosely by DFT, which in a few left the potential's cell as it was.", "Without spin–orbit coupling, which lowers free atoms of Tl, Pb, Bi and Po, the cohesive energy is too high.", "The formation energy is relative to fcc Pb, trigonal Te and trigonal Se.", "Our list of phases has no other structure of this formula, so none was compared.", "The relaxed crystal is itself among the listed phases, one from the Materials Project.", "Its two gaps alone don't show whether spin–orbit coupling has inverted the bands.", "Without spin–orbit coupling, the gap in r²SCAN+rVV10 of a compound of Pb, Bi or Po can be far wider than the real one, as it is in PbTe and Bi₂Te₃.", "With spin–orbit coupling a gap in r²SCAN+rVV10 is usually too narrow, unless the bands are inverted, so it needn't be nearer the real one than the gap without."], "values": {"formation_energy_eV_per_atom": -0.571, "energy_above_hull_meV_per_atom": 8, "cohesive_energy_eV_per_atom": 3.42, "band_gap_eV": 0.8, "gap_is_direct": true, "least_direct_gap_eV": 0.8, "density_g_per_cm3": 8.2, "volume_Å3_per_atom": 31.45, "magnetic_order": "none", "formation_energy_with_spin_orbit_eV_per_atom": -0.472, "band_gap_with_spin_orbit_eV": 0.09, "least_direct_gap_with_spin_orbit_eV": 0.11, "dimensions_of_bonding": 3, "is_polar": false, "nearest_neighbours_Å": {"Pb–Se": 3.09, "Pb–Te": 3.23}, "neighbours": {"Pb": "3 Se at 3.09 Å and 3 Te at 3.23 Å [PbSe₃Te₃ octahedron]", "Te": "6 Pb at 3.23 Å", "Se": "6 Pb at 3.09 Å"}, "lowest_mixture_of_other_formulas": [{"formula": "PbSe", "space_group": "Fm-3m", "share_of_atoms": 0.5, "formation_energy_eV_per_atom": -0.669, "structure_is_from": "the Materials Project"}, {"formula": "PbTe", "space_group": "Fm-3m", "share_of_atoms": 0.5, "formation_energy_eV_per_atom": -0.489, "structure_is_from": "the Materials Project"}], "energy_above_that_mixture_meV_per_atom": 8}, "measured": ["Measured on PbSe0.5Te0.5 (alloy, Fm-3m): band gap 0.3 eV (300 K, optical gap)."], "structure": {"cell": {"a": 4.467, "c": 21.837}, "sites": [["Pb", "6c", 0, 0, 0.2445], ["Te", "3a", 0, 0, 0], ["Se", "3b", 0, 0, 0.5]], "relaxed_in": "r²SCAN+rVV10", "before_relaxation": {"source": "a calculated one from the Materials Project", "space_group": "R-3m", "cell": {"a": 4.494, "c": 22.005}, "sites": [["Pb", "6c", 0, 0, 0.2447], ["Te", "3a", 0, 0, 0], ["Se", "3b", 0, 0, 0.5]]}}, "notes_on_the_results": {"notes": ["Through its 3 Te and 3 Se, Pb shares edges with 12 Pb, and corners with 6 Pb (Pb–Se/Te–Pb 180°).", "No moments survive from a start with parallel spins.", "The band gap is direct, at the zone-boundary point k = (0, 0.5, 1). Here k is in the reciprocal axes of the conventional cell."]}, "run_times": {"relaxation_and_ground_state": ["r²SCAN+rVV10 single point, 3 runs (4 atoms): from 5 s (108 k-points) to 8 s (338 k-points) on 4 vCPUs, summing to 19 s.", "r²SCAN+rVV10 relaxation (4 atoms, 196 k-points, 5 steps): 14 s on 4 vCPUs (Intel Xeon Platinum 8259CL).", "r²SCAN+rVV10 single point with band energies, 2 runs (4 atoms, 196 k-points): 4 s (bands at 8 k-points) and 15 s (bands at 98 k-points) on 4 vCPUs.", "r²SCAN+rVV10+SOC single point with band energies, 2 runs (4 atoms, 108 k-points): 7 s (bands at 7 k-points) and 10 s (with a search for the band edges over many further k-points) on 4 vCPUs (Intel Xeon 6975P-C).", "Together these used 4.6 vCPU-minutes."]}}